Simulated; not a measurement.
{"formula": "Ba5As3", "space_group": "P6_3/mcm", "property": "electric field gradients and quadrupole couplings", "method": {"name": "r²SCAN+rVV10", "program": "dft", "known_error": "In our tests on 74 crystals, none a known magnet or with a U, 83 quadrupole couplings lay typically 10% from the measured ones, but small ones can be far off, and in four salts with nearly degenerate d orbitals Fe's Mössbauer splittings were mostly 1.6 to 3 times too large."}, "notes": ["The gradients are for atoms at rest. Vzz is the tensor's principal value of largest size. A coupling is the size of eQVzz/h, for the isotope's tabulated quadrupole moment Q (Stone, IAEA, INDC(NDS)-0833, 2021). A site's number counts its element's sites in the structure's order.", "The gradients are those of the magnetic state, whose order, uneven filling of the orbitals or slight distortion can give a site a gradient or an asymmetry that the structure's symmetry forbids. Where it makes a site's atoms differ, the largest is given. An NQR line leaves out the hyperfine field of that order, which would split it.", "The remaining notes are on the crystal's structure and ground state.", "r²SCAN+rVV10 can choose the wrong magnetic order, or give one to a crystal that really has none."], "caution": "The crystal's structure or ground state is in some doubt; see the notes after the results.", "structure": {"cell": {"a": 9.472, "c": 7.598}, "sites": [["Ba", "4d", "1/3", "2/3", 0], ["Ba", "6g", 0.2574, 0, 0.25], ["As", "6g", 0.6079, 0, 0.25]], "relaxed_in": "r²SCAN+rVV10", "starting_structure": "a calculated one from the Materials Project"}, "values": {"sites": {"Ba1": {"Vzz_1e21_V_per_m2": 3.42, "asymmetry": 0.0, "isotope": "137Ba", "quadrupole_coupling_size_MHz": 19.5, "highest_NQR_line_MHz": 9.76}, "Ba2": {"Vzz_1e21_V_per_m2": -11.0, "asymmetry": 0.57, "isotope": "137Ba", "quadrupole_coupling_size_MHz": 62.5, "highest_NQR_line_MHz": 32.9}, "As": {"Vzz_1e21_V_per_m2": 6.25, "asymmetry": 0.3, "Vzz_axis": "along c", "isotope": "75As", "quadrupole_coupling_size_MHz": 47.0, "highest_NQR_line_MHz": 23.8}}}, "ground_state": {"method": "r²SCAN+rVV10", "program": "dft", "energy_above_hull_meV_per_atom": 0, "magnetic_order": "ferromagnetic", "kind_of_order_is_decided_in_this_method": false}, "notes_on_the_results": {"notes": ["By Löwdin's projections, As's p orbital along the axis of Vzz holds 1.31 electrons, and the two across it 1.34 each on average. These counts move charge from anions to cations, so they compare only between sites with like neighbours, and to about 0.03 electron. So small an imbalance says little about the gradient.", "The remaining notes are on the crystal's structure and ground state.", "In r²SCAN+rVV10, a gap as narrow as this crystal's is often half the real one, or less."]}, "run_times": {"this_property": ["r²SCAN+rVV10 single point with electric field gradients (16 atoms, 80 k-points, spin-polarised): 26 s on 16 vCPUs (Intel Xeon).", "r²SCAN+rVV10 single point (16 atoms, 80 k-points, spin-polarised): 55 s on 16 vCPUs (Intel Xeon).", "Together these used 22 vCPU-minutes."]}}